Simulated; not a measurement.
{"material": "amorphous Mg₀.₇Al₀.₃O₁.₁₅ on monolayer MoS₂", "family": "amorphous insulators on monolayer channels", "design": {"channel": "MoS2", "host": "Mg", "guest": "Al", "share": 0.3, "nitrogen": 0}, "what": "one cell of amorphous Mg₀.₇Al₀.₃O₁.₁₅", "formula": "Al18Mg42O69", "method": "Quenched from the melt with the learned potential PET-MAD, which also gave the vibrations, and relaxed with its cell in r²SCAN (our DFT code). The gap with vibrations is from one snapshot, so its difference from the gap at rest is noisy. A gap is at Γ. It passes over one filled level for every 20 anions, and up to as many empty ones that are spread over fewer than ten atoms. The optical permittivity is from r²SCAN in VASP.", "check_against_measurements": {"summary": "This method failed its check, against 20 barriers for holes by photoemission on MoS₂ and WS₂ of one or more layers. A change of insulator was 1.31 eV off (root mean square), where 0.5 was allowed and predicting no change gives 1.28. The values were 1.0 eV off, and the worst, one each of TiO₂ and ZnO, 2.5 eV. Three changes of channel on silica were 0.95 eV off, against 0.57. Six conduction edges by internal photoemission were from 0.4 eV too low to 1.4 eV too high. These figures are from before hydrogen was tethered to the anions in the melt. The channel's gap, which the barrier for electrons subtracts, is unchecked, as are the density, the permittivity and the bonds.", "properties": {}}, "caveats": ["By our own rule, a cell is partly crystallised if its cations' strongest Bragg peak is over half a perfect crystal's. Glassy ones have 0.15 to 0.4 of it, and some lie between.", "The hybrid's gaps of these glasses can miss those of real films by about 2 eV either way. Silica's is 9.9 eV against a measured 8.9 (Afanas'ev and Stesmans, 2000)."], "quench_ps": 14.1, "partly_crystallised": false, "density_g_cm3": 2.908, "optical_permittivity_zz": 2.765, "gap_ev": {"r2scan": 3.598, "hse06": 4.592, "dielectric_dependent_pbe0": 6.401, "dielectric_dependent_pbe0_with_vibrations": 6.26}, "cations": {"Al": {"anions_around": 4.111, "median_bond_angstrom": 1.77}, "Mg": {"anions_around": 4.595, "median_bond_angstrom": 2.028}}, "largest_force_left_ev_angstrom": 0.024, "structure_from_learned_potential": {"lattice_angstrom": [[11.424, 0.0, 0.0], [0.0, 11.424, 0.0], [0.0, 0.0, 11.424]], "sites_fractional": [["Mg", 0.1006, 0.6503, 0.8836], ["O", 0.1649, 0.094, 0.1914], ["O", 0.3234, 0.0816, 0.3798], ["O", 0.5674, 0.1001, 0.2736], ["Al", 0.9744, 0.491, 0.4728], ["O", 0.7406, 0.52, 0.764], ["O", 0.0108, 0.3808, 0.5704], ["Mg", 0.0464, 0.8396, 0.2423], ["O", 0.3565, 0.1549, 0.6302], ["Al", 0.0529, 0.3855, 0.9723], ["Mg", 0.104, 0.0911, 0.8327], ["Mg", 0.6941, 0.5657, 0.478], ["Mg", 0.9845, 0.8981, 0.5515], ["Mg", 0.0047, 0.1167, 0.1375], ["Al", 0.9179, 0.6803, 0.0834], ["Al", 0.5074, 0.9016, 0.8267], ["O", 0.5555, 0.4097, 0.6417], ["O", 0.1691, 0.2206, 0.5263], ["Al", 0.036, 0.1559, 0.5677], ["Mg", 0.4569, 0.5587, 0.5763], ["O", 0.874, 0.1787, 0.262], ["O", 0.71, 0.7108, 0.3648], ["O", 0.3662, 0.4575, 0.9895], ["O", 0.0103, 0.0407, 0.9738], ["Al", 0.268, 0.9985, 0.2614], ["Mg", 0.8879, 0.6949, 0.3605], ["O", 0.6974, 0.9797, 0.1116], ["Mg", 0.6331, 0.1264, 0.8587], ["O", 0.7871, 0.7514, 0.1169], ["O", 0.8695, 0.5989, 0.5084], ["O", 0.2985, 0.4706, 0.5818], ["Al", 0.6111, 0.0253, 0.4016], ["O", 0.3942, 0.8219, 0.7626], ["O", 0.8021, 0.1752, 0.9954], ["Mg", 0.483, 0.0436, 0.5962], ["Mg", 0.1234, 0.5381, 0.2753], ["O", 0.1368, 0.3096, 0.8678], ["O", 0.3227, 0.7142, 0.4942], ["O", 0.315, 0.2441, 0.0798], ["O", 0.6221, 0.6841, 0.9298], ["Al", 0.9988, 0.8924, 0.9167], ["Mg", 0.7647, 0.1378, 0.6001], ["O", 0.6364, 0.8525, 0.7604], ["O", 0.9014, 0.1335, 0.4957], ["O", 0.457, 0.5888, 0.7638], ["O", 0.7003, 0.2827, 0.8281], ["Mg", 0.0421, 0.3462, 0.7308], ["O", 0.4959, 0.349, 0.2344], ["Mg", 0.2708, 0.0854, 0.044], ["O", 0.2121, 0.8596, 0.3019], ["O", 0.0847, 0.9177, 0.7951], ["O", 0.218, 0.6722, 0.7613], ["Mg", 0.5308, 0.0306, 0.106], ["O", 0.6953, 0.4003, 0.3907], ["Mg", 0.6821, 0.8244, 0.9989], ["O", 0.84, 0.8891, 0.8985], ["Mg", 0.3481, 0.7027, 0.3203], ["Mg", 0.4392, 0.205, 0.3264], ["O", 0.5469, 0.9171, 0.4964], ["O", 0.8407, 0.8426, 0.6326], ["Mg", 0.7715, 0.876, 0.2294], ["Mg", 0.4658, 0.3302, 0.0709], ["Mg", 0.6923, 0.8157, 0.5086], ["O", 0.4843, 0.7607, 0.226], ["O", 0.5009, 0.0512, 0.7767], ["O", 0.9933, 0.6649, 0.2212], ["Mg", 0.8992, 0.0292, 0.3514], ["Mg", 0.4844, 0.4492, 0.8564], ["O", 0.1306, 0.5205, 0.0018], ["O", 0.2219, 0.3871, 0.3114], ["Mg", 0.8641, 0.2046, 0.8347], ["Mg", 0.4401, 0.8075, 0.5736], ["O", 0.1052, 0.016, 0.5328], ["Mg", 0.1822, 0.3845, 0.481], ["O", 0.3234, 0.6968, 0.9789], ["Mg", 0.2873, 0.3184, 0.9278], ["Mg", 0.1909, 0.2719, 0.1946], ["O", 0.4916, 0.5751, 0.3847], ["Al", 0.7775, 0.9112, 0.7572], ["Mg", 0.841, 0.0106, 0.0279], ["Al", 0.6892, 0.2936, 0.9953], ["O", 0.7296, 0.3285, 0.1503], ["O", 0.9546, 0.8532, 0.3891], ["O", 0.3634, 0.9765, 0.1391], ["O", 0.9305, 0.9608, 0.1828], ["Mg", 0.3882, 0.4396, 0.3398], ["O", 0.0005, 0.175, 0.7197], ["O", 0.5714, 0.1845, 0.018], ["Al", 0.8665, 0.5233, 0.8531], ["Mg", 0.389, 0.3305, 0.6218], ["O", 0.0373, 0.3051, 0.1042], ["Al", 0.637, 0.4102, 0.2475], ["Mg", 0.2025, 0.8446, 0.4732], ["O", 0.6131, 0.1339, 0.5151], ["O", 0.0231, 0.7624, 0.9961], ["Mg", 0.9418, 0.6909, 0.6405], ["Mg", 0.7188, 0.1497, 0.1812], ["O", 0.8598, 0.5577, 0.0043], ["Mg", 0.413, 0.8117, 0.0795], ["O", 0.1083, 0.5587, 0.447], ["O", 0.519, 0.9063, 0.977], ["O", 0.9389, 0.4187, 0.3421], ["O", 0.7648, 0.0654, 0.7541], ["O", 0.2696, 0.094, 0.8746], ["O", 0.2727, 0.5971, 0.204], ["O", 0.597, 0.6779, 0.5835], ["O", 0.9292, 0.38, 0.8678], ["Al", 0.3559, 0.6828, 0.8263], ["Al", 0.5823, 0.6606, 0.286], ["Al", 0.2779, 0.5654, 0.0537], ["O", 0.4356, 0.3138, 0.4545], ["Mg", 0.2104, 0.8467, 0.7088], ["O", 0.0934, 0.77, 0.5884], ["O", 0.7634, 0.3087, 0.5954], ["Mg", 0.2038, 0.6197, 0.5831], ["O", 0.6008, 0.4203, 0.9817], ["O", 0.7437, 0.9579, 0.3791], ["O", 0.3116, 0.9404, 0.579], ["O", 0.641, 0.5528, 0.1959], ["O", 0.4068, 0.2952, 0.8077], ["Al", 0.2545, 0.0855, 0.5248], ["Al", 0.3763, 0.1467, 0.7825], ["O", 0.9706, 0.6075, 0.7821], ["Mg", 0.6797, 0.569, 0.0334], ["Al", 0.6929, 0.3833, 0.7096], ["Mg", 0.8473, 0.2958, 0.4328], ["Mg", 0.6212, 0.6624, 0.7609], ["Mg", 0.8971, 0.3379, 0.1993], ["Mg", 0.5993, 0.3101, 0.5019]]}, "structure_after_r2scan": {"lattice_angstrom": [[11.512, -0.125, -0.053], [-0.125, 11.553, -0.003], [-0.053, -0.003, 11.21]], "sites_fractional": [["Mg", 0.1034, 0.6547, 0.8853], ["O", 0.166, 0.0973, 0.1874], ["O", 0.321, 0.0854, 0.3807], ["O", 0.568, 0.0995, 0.274], ["Al", 0.9771, 0.4979, 0.4689], ["O", 0.7423, 0.5196, 0.7641], ["O", 0.9992, 0.3808, 0.5638], ["Mg", 0.041, 0.8411, 0.2415], ["O", 0.3531, 0.1544, 0.63], ["Al", 0.0561, 0.3876, 0.9693], ["Mg", 0.1027, 0.087, 0.8277], ["Mg", 0.6976, 0.5692, 0.4843], ["Mg", 0.9846, 0.8925, 0.5407], ["Mg", 0.0058, 0.1204, 0.1343], ["Al", 0.9198, 0.68, 0.0833], ["Al", 0.5096, 0.902, 0.8272], ["O", 0.5535, 0.4089, 0.651], ["O", 0.1649, 0.2239, 0.5325], ["Al", 0.031, 0.156, 0.567], ["Mg", 0.4578, 0.5541, 0.5777], ["O", 0.8783, 0.1798, 0.2552], ["O", 0.7066, 0.7099, 0.368], ["O", 0.3677, 0.4605, 0.9873], ["O", 0.0062, 0.0436, 0.9685], ["Al", 0.2637, 0.0016, 0.261], ["Mg", 0.8785, 0.6879, 0.3466], ["O", 0.6988, 0.9742, 0.1175], ["Mg", 0.6351, 0.1223, 0.86], ["O", 0.7966, 0.7522, 0.1298], ["O", 0.8733, 0.6012, 0.5053], ["O", 0.2989, 0.4684, 0.5838], ["Al", 0.6094, 0.0251, 0.4039], ["O", 0.3971, 0.8212, 0.7606], ["O", 0.7992, 0.1718, 1.0], ["Mg", 0.4699, 0.0393, 0.5911], ["Mg", 0.1249, 0.5385, 0.2709], ["O", 0.1382, 0.3164, 0.8625], ["O", 0.3278, 0.7133, 0.4971], ["O", 0.3165, 0.2465, 0.0774], ["O", 0.6272, 0.6835, 0.9335], ["Al", 0.9968, 0.8938, 0.9168], ["Mg", 0.7589, 0.137, 0.5984], ["O", 0.6352, 0.8544, 0.7572], ["O", 0.896, 0.1438, 0.495], ["O", 0.4561, 0.5924, 0.7628], ["O", 0.7032, 0.2783, 0.8306], ["Mg", 0.0384, 0.3449, 0.7266], ["O", 0.5, 0.3469, 0.2339], ["Mg", 0.2734, 0.0884, 0.0432], ["O", 0.2022, 0.8674, 0.3009], ["O", 0.0847, 0.9145, 0.7947], ["O", 0.219, 0.6742, 0.7591], ["Mg", 0.5328, 0.0267, 0.109], ["O", 0.6946, 0.4064, 0.3972], ["Mg", 0.6817, 0.8201, 0.0125], ["O", 0.8394, 0.887, 0.9003], ["Mg", 0.3606, 0.688, 0.3254], ["Mg", 0.4433, 0.2031, 0.3273], ["O", 0.5439, 0.9149, 0.4961], ["O", 0.8419, 0.842, 0.6329], ["Mg", 0.7823, 0.879, 0.2408], ["Mg", 0.4677, 0.3286, 0.067], ["Mg", 0.6945, 0.8195, 0.5075], ["O", 0.4873, 0.7568, 0.2247], ["O", 0.4986, 0.05, 0.7778], ["O", 0.9991, 0.6618, 0.22], ["Mg", 0.8992, 0.0398, 0.3518], ["Mg", 0.4833, 0.4499, 0.8501], ["O", 0.1324, 0.5224, 0.0014], ["O", 0.2221, 0.3873, 0.3093], ["Mg", 0.8652, 0.2005, 0.8389], ["Mg", 0.4515, 0.798, 0.58], ["O", 0.0948, 0.0211, 0.5254], ["Mg", 0.1804, 0.3852, 0.4792], ["O", 0.3224, 0.6976, 0.9792], ["Mg", 0.2867, 0.322, 0.9251], ["Mg", 0.1927, 0.2723, 0.1917], ["O", 0.4886, 0.5731, 0.3826], ["Al", 0.7774, 0.9106, 0.7572], ["Mg", 0.8405, 0.0087, 0.0307], ["Al", 0.6884, 0.2915, 0.9955], ["O", 0.7306, 0.3301, 0.151], ["O", 0.9359, 0.8473, 0.3804], ["O", 0.3616, 0.9777, 0.14], ["O", 0.9336, 0.967, 0.1834], ["Mg", 0.3899, 0.4338, 0.3373], ["O", 0.9976, 0.1749, 0.7209], ["O", 0.5723, 0.1808, 0.0206], ["Al", 0.8703, 0.5231, 0.8514], ["Mg", 0.3846, 0.3271, 0.6218], ["O", 0.0405, 0.3059, 0.1015], ["Al", 0.6401, 0.41, 0.2493], ["Mg", 0.2126, 0.8388, 0.4705], ["O", 0.6044, 0.1335, 0.5173], ["O", 0.0231, 0.7653, 0.9966], ["Mg", 0.9443, 0.6941, 0.6397], ["Mg", 0.721, 0.1491, 0.1788], ["O", 0.8588, 0.5597, 0.0037], ["Mg", 0.4082, 0.8135, 0.0831], ["O", 0.1146, 0.5557, 0.4474], ["O", 0.52, 0.9026, 0.9803], ["O", 0.9366, 0.4271, 0.3366], ["O", 0.7648, 0.0631, 0.7544], ["O", 0.2664, 0.0924, 0.8722], ["O", 0.2755, 0.5959, 0.2052], ["O", 0.5979, 0.6775, 0.5849], ["O", 0.9301, 0.3815, 0.8675], ["Al", 0.3567, 0.6842, 0.8252], ["Al", 0.5837, 0.6573, 0.2841], ["Al", 0.2804, 0.565, 0.0527], ["O", 0.4365, 0.3138, 0.4555], ["Mg", 0.2099, 0.8475, 0.7074], ["O", 0.0949, 0.7711, 0.5812], ["O", 0.757, 0.3063, 0.6002], ["Mg", 0.2078, 0.6179, 0.5847], ["O", 0.6003, 0.4155, 0.9768], ["O", 0.7437, 0.9655, 0.3881], ["O", 0.3034, 0.9441, 0.579], ["O", 0.6426, 0.5508, 0.1953], ["O", 0.4073, 0.2924, 0.8101], ["Al", 0.2469, 0.088, 0.5246], ["Al", 0.377, 0.145, 0.7842], ["O", 0.9747, 0.6073, 0.7806], ["Mg", 0.6806, 0.5621, 0.0293], ["Al", 0.692, 0.382, 0.7158], ["Mg", 0.8518, 0.3097, 0.4477], ["Mg", 0.6229, 0.6635, 0.7636], ["Mg", 0.8994, 0.3371, 0.1968], ["Mg", 0.598, 0.3103, 0.5065]]}, "run_times": ["r²SCAN and HSE06 on the channel in our DFT code, 2 runs (3 to 12 atoms): 8 to 30 s each on 16 vCPUs (AMD EPYC, Intel Xeon).", "melt, quench and vibrations of the glass with PET-MAD, 6 runs (129 atoms): 3,215 to 3,412 s each on 4 vCPUs (AMD EPYC).", "r²SCAN relaxation of the glass in our DFT code, 6 runs (129 atoms): 93 to 545 s each on 16 vCPUs (AMD EPYC, Intel Xeon).", "levels of the glass in our DFT code, once with HSE06 and twice with dielectric-dependent PBE0, 6 runs (129 atoms): 276 to 616 s each on 16 vCPUs (AMD EPYC, Intel Xeon).", "melt and quench of the film with PET-MAD, 16 runs (154 atoms): 995 to 3,412 s each on 4 vCPUs (AMD EPYC, Intel Xeon).", "relaxation of the sheet on the film with PET-MAD and D3, 16 runs (190 atoms): 307 to 845 s each on 4 vCPUs (AMD EPYC, Intel Xeon).", "r²SCAN+rVV10 relaxation of the stack in our DFT code, 16 runs (190 atoms): 71 to 178 s each on 16 vCPUs (AMD EPYC, Intel Xeon)."]}